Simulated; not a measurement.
{"formula": "HfSn(PO4)2", "space_group": "C2/m", "property": "relaxed structure and formation energy", "method": {"name": "r²SCAN", "program": "dft", "known_error": "On oxides and halides in our tests, it missed measured formation enthalpies by 0.07 eV per atom and volumes by 1% on average. Its competing phases and elements may have used any of our builds. Put on one zero, their energies agreed within 0.13 meV per atom in nine of ten, but about one magnetic run in fifty ended in another state."}, "notes": ["A learned potential took the relaxation's first steps, and DFT finished it. No distortion of lower symmetry was looked for, except any that an order of spins or orbitals brings, so the crystal may be unstable against one.", "The values with spin–orbit coupling rest on a further run, with no atom moved. All the others leave it out.", "The hull is built from a list of measured and predicted phases of these elements, in the same method. Most of those were relaxed by a learned potential and then loosely by DFT, which in a few left the potential's cell as it was.", "In our tests the cohesive energies of 22 transition metals missed by 0.4 eV per atom on average, and a compound carries its elements' errors in proportion.", "A label such as O1 counts that element's sites, in the structure's order.", "Through its 6 O, Hf shares edges with 2 Sn, and corners with 6 P. Through its 6 O, Sn shares edges with 2 Hf, and corners with 6 P. Through its 4 O, P shares corners with 3 Hf and 3 Sn.", "Our list of phases has no other structure of this formula, so none was compared.", "The gap in r²SCAN is typically 20 to 30% too narrow, by our tests."], "structure": {"cell": {"a": 8.341, "b": 5.349, "c": 7.483, "beta": 89.74}, "sites": [["Hf", "2a", 0, 0, 0], ["Sn", "2c", 0, 0, 0.5], ["P", "4i", 0.3559, 0, 0.7721], ["O", "4i", 0.2329, 0, 0.9249], ["O", "4i", 0.2845, 0, 0.5877], ["O", "8j", 0.0371, 0.2639, 0.2017]], "relaxed_in": "r²SCAN", "before_relaxation": {"source": "a calculated one from the Alexandria database", "space_group": "C2/m", "cell": {"a": 8.49, "b": 5.385, "c": 7.547, "beta": 90.39}, "sites": [["Hf", "2a", 0, 0, 0], ["Sn", "2c", 0, 0, 0.5], ["P", "4i", 0.3512, 0, 0.7719], ["O", "4i", 0.2271, 0, 0.9206], ["O", "4i", 0.282, 0, 0.586], ["O", "8j", 0.0428, 0.2637, 0.1994]]}}, "values": {"formation_energy_eV_per_atom": -2.593, "energy_above_hull_meV_per_atom": 55, "cohesive_energy_eV_per_atom": 5.85, "band_gap_eV": 4.28, "gap_is_direct": false, "least_direct_gap_eV": 4.32, "density_g_per_cm3": 4.85, "volume_Å3_per_atom": 13.91, "magnetic_order": "none", "formation_energy_with_spin_orbit_eV_per_atom": -2.589, "band_gap_with_spin_orbit_eV": 4.22, "least_direct_gap_with_spin_orbit_eV": 4.24, "dimensions_of_bonding": 3, "is_polar": false, "nearest_neighbours_Å": {"P–O": 1.5, "Hf–O": 2.02, "Sn–O": 2.46}, "neighbours": {"Hf": "6 O (2 at 2.02 and 4 at 2.09 Å) [HfO₆ octahedron, angles 85 to 95°]", "Sn": "6 O (2 at 2.46 and 4 at 2.66 Å)", "P": "4 O (1 at 1.50, 1 at 1.53 and 2 at 1.56 Å)", "O1": "1 P at 1.53 Å and 1 Hf at 2.02 Å (P–O–Hf 148°)", "O2": "1 P at 1.50 Å and 1 Sn at 2.46 Å (P–O–Sn 129°)", "O3": "1 P at 1.56 Å, 1 Hf at 2.09 Å (P–O–Hf 136°) and 1 Sn at 2.66 Å"}, "shortest_distances_of_other_pairs_Å": {"Hf–Sn": 3.74}, "lowest_mixture_of_other_formulas": [{"formula": "Hf2O(PO4)2", "space_group": "C2/m", "share_of_atoms": 0.361, "formation_energy_eV_per_atom": -3.12, "structure_is_from": "the Materials Project"}, {"formula": "Sn3(PO4)2", "space_group": "P2_1/c", "share_of_atoms": 0.361, "formation_energy_eV_per_atom": -1.993, "structure_is_from": "the Materials Project"}, {"formula": "HfP2O7", "space_group": "P2_1/c", "share_of_atoms": 0.278, "formation_energy_eV_per_atom": -2.886, "structure_is_from": "the Materials Project"}], "energy_above_that_mixture_meV_per_atom": 55}, "notes_on_the_results": {"notes": ["The formation energy is relative to hcp Hf, grey Sn, black P (measured enthalpies usually start from red P or else from white P, which lies higher) and O₂ molecules.", "No moments survive from a start with parallel spins.", "The band gap is indirect, from the zone-boundary point k = (0.5, 0.5, 0.5) to the zone-boundary point k = (0.5, 0.5, 0). The least direct gap lies at the zone-boundary point k = (0.5, 0.5, 0.5). Here k is in the reciprocal axes of the conventional cell."]}, "run_times": {"relaxation_and_ground_state": ["The learned potential PET-MAD, first guess at the structure, which DFT may not use (12 atoms): 12 s on 4 vCPUs (AMD EPYC).", "r²SCAN single point, 3 runs (12 atoms): from 8 s (48 k-points) to 14 s (240 k-points) on 4 vCPUs (AMD EPYC), summing to 35 s.", "r²SCAN relaxation (12 atoms, 63 k-points, 6 steps): 17 s on 4 vCPUs (AMD EPYC).", "r²SCAN single point with band energies (12 atoms, 63 k-points, bands at 131 k-points): 9 s on 16 vCPUs (AMD EPYC).", "r²SCAN single point with band energies (12 atoms, 63 k-points, bands at 45 k-points): 13 s on 4 vCPUs (AMD EPYC).", "r²SCAN+SOC single point with band energies (12 atoms, 48 k-points, bands at 12 k-points): 9 s on 16 vCPUs (AMD EPYC).", "Together these used 9.9 vCPU-minutes."]}}